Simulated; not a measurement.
{"subject": "Diffusion of one W adatom on Ta(100)", "series": ["Adatoms on Ta(100), in which the adatom changes", "W adatoms on metals' bcc (100) faces, in which the substrate's metal changes"], "substrate": "The cell has Ta₉₆ and one adatom, in 13.18 × 13.18 Å at 90°, and is 23.7 Å high. It was cut from the bcc crystal (a = 3.294 Å in r²SCAN+rVV10), and its lowest 32 atoms are held. The clean slab was relaxed in each semilocal method, also from one random shake, which found nothing lower by over 0.02 eV. No other reconstruction was tried, whatever the real face does.", "method": {"r²SCAN+rVV10": "Plane-wave PAW in the DFT code, with a cutoff of 450 eV (the middle of a smooth one), 3 × 3 k-points centred on Γ, Gaussian smearing of 0.15 eV extrapolated to zero, and a dipole correction. Spin is collinear, with a free moment. Each site and saddle is converged to 0.03 eV/Å on DFT's own forces, and each saddle's DFT curvature along its path is negative or nearly zero, unless a doubt says otherwise. Forces had an SCF tolerance of 1e-6 eV an atom, which is looser than the default. Each energy had the default, and the program's search for lower electronic states.", "PBEsol": "Converged in the same way at its own lattice constant (-0.4%), with a cutoff of 420 eV. Its points began at r²SCAN+rVV10's, and it had no search of its own for other sites or paths.", "RPBE": "Converged in the same way at its own lattice constant (+1.4%), with a cutoff of 420 eV. Its points began at r²SCAN+rVV10's, and it had no search of its own for other sites or paths.", "search": "The learned potential PET-MAD-S v1.6.0 and then PET-OMat-S v1.0.0, corrected to this case's 26 r²SCAN+rVV10 points, proposed the structures. From 5 unlike places it found 1 site and traced 1 path between sites, and 2 exchanges with one surface atom, of which DFT followed the lowest if it came within about 0.6 eV of the hops. Every energy here is DFT's, but which sites a saddle joins, and the stability of each point in other directions, rest on that corrected potential.", "left_out": "The energies have no zero-point or thermal part, and no spin–orbit coupling. The cell is neutral, and the surface has no defects but those named."}, "known_errors": ["Against 87 measured barriers on flat faces, mostly of metals, r²SCAN+rVV10's median error is 26% (0.08 eV), more often too high than too low, which misses our mark of 20%. Between cases that share an adatom or a substrate and differ by over 0.1 eV, it has the right order in 169 of 186 pairs, with a mean error of 47% of the mean difference. The measurements have errors too, and those of different laboratories sometimes differ severalfold. On the 67 that all three have, the median errors are 25% in r²SCAN+rVV10, 26% in PBEsol and 19% in RPBE.", "Against 26 measured adsorption energies of metal atoms, nearly all on metals, r²SCAN+rVV10's median error is 26% (0.53 eV; always guessing the measured median gives 15%), and it binds too strongly in 21. That misses our mark of 10%.", "A harder search from other starts, begun on another potential, was made for 24 random cases of this sort. It changed none of 31 barriers by over 0.03 eV, and 2 more had a value in only one of the searches. Rearranged structures are only met by chance, and it met one over 0.1 eV below the usual search's lowest in 1 of those cases. In one its lowest site was 1.6 eV (20%) higher.", "In 15 random cases on flat metals, two more layers with a finer k-mesh and more vacuum changed barriers by a mean of 0.01 eV (2% of their mean size) and at most 0.03 eV, and adsorption energies by a mean of 0.04 eV (1% or less of their mean size) and at most 0.14 eV. In 1 case the larger cell gave no barrier. In one more the two cells' lowest sites were unlike structures, 2.8 eV apart.", "In 11 random cases on flat metals, a wider cell changed barriers by a mean of 0.01 eV (3% of their mean size) and at most 0.07 eV, and adsorption energies by a mean of 0.04 eV (1% of their mean size) and at most 0.11 eV. In one more the two cells' lowest sites were unlike structures, 1.1 eV apart."], "meanings": "An adsorption energy is from the clean slab and the free atom, and is negative where the atom binds. A barrier for hopping is the highest saddle on the lowest route that was found from the adatom's lowest site to a copy of it, less that site's energy. A structure counts as rearranged, and not as a site, if an atom of the slab has left its place, or if the adatom lies over 2 Å below where it would touch the slab from above (by covalent radii). In an exchange the adatom takes a surface atom's place, and that atom becomes the adatom. Its barrier also counts from the lowest site.", "energies_eV": {"barrier for hopping, in the easiest direction": {"r²SCAN+rVV10": 1.5, "PBEsol": 1.585, "RPBE": 1.555}, "barrier for exchange with a surface atom": {"r²SCAN+rVV10": 2.092, "PBEsol": 2.039, "RPBE": 2.029}, "adsorption energy": {"r²SCAN+rVV10": -7.321, "PBEsol": -8.252, "RPBE": -6.867}}, "agreement_between_methods": ["The barrier for hopping spans 0.085 eV among these 3 methods, or 5% of their mean size.", "The adsorption energy spans 1.385 eV among these 3 methods, or 19% of their mean size.", "Of the easiest hop and exchange, the easiest hop is lower in r²SCAN+rVV10, PBEsol and RPBE.", "They agree on the sign of each energy that more than one of them gives."], "rates_per_second": {"about": "At 25, 100, 250 and 400 °C, for crossing one copy of that saddle from the site that its barrier counts from, by transition-state theory with no tunnelling or recrossing. Every method takes r²SCAN+rVV10's prefactors, which treat the adatom alone, on a held slab, as a quantum harmonic oscillator. The prefactors haven't been checked against measurements, and an error of 0.1 eV in a barrier changes a rate 49-fold at 25 °C and 5.6-fold at 400 °C.", "hopping, in the easiest direction": {"prefactor": "2.9e12, 2.9e12, 2.9e12, 2.9e12 (from vibrations of 3.6, 3.6 and 4.6 THz at the site, and 4.0 and 5.2 THz across the saddle)", "r²SCAN+rVV10": "1.3e-13, 1.6e-8, 1.0e-2, 1.7e1", "PBEsol": "4.7e-15, 1.1e-9, 1.6e-3, 3.9e0", "RPBE": "1.5e-14, 2.9e-9, 3.0e-3, 6.6e0", "fastest_over_slowest": "27, 14, 6.6, 4.3"}, "exchange with a surface atom": {"prefactor": "2.9e12, 2.9e12, 2.9e12, 2.9e12 (assumed to be that for hopping in the easiest direction, so these rates may be tenfold off or more)", "r²SCAN+rVV10": "1.3e-23, 1.6e-16, 2.0e-8, 6.3e-4", "PBEsol": "1.0e-22, 8.4e-16, 6.6e-8, 1.6e-3", "RPBE": "1.5e-22, 1.1e-15, 8.3e-8, 1.9e-3", "fastest_over_slowest": "12, 7.1, 4, 3"}}, "routes_in_r²SCAN+rVV10": {"barrier for hopping, in the easiest direction": "Routes of this height span the whole plane. On the corrected potential one of them has 1 move, of 3.3 Å, and advances by (3.3, 0.0) Å.", "barrier for exchange with a surface atom": "On the corrected potential the Ta atom that is pushed out ends 4.5 Å from where the adatom was."}, "sites_and_saddles_in_r²SCAN+rVV10": {"lowest site": {"place": "a fourfold hollow", "nearest_neighbours_A": "4 Ta at 2.58, 1 Ta at 3.05", "height_over_the_clean_slab's_outermost_atom_A": 1.49, "most_displaced_atom_of_the_slab": "Ta, by 0.19 Å", "adatom's_Bader_charge_e": -0.91, "adatom's_Hirshfeld_moment_muB": 0.0, "change_in_the_work_function_eV": -0.12, "atoms_around_the_adatom_A": "W 0.00 0.00 0.00; Ta -1.55 -1.55 -1.35; Ta 1.55 -1.55 -1.35; Ta 1.55 1.55 -1.35; Ta -1.55 1.55 -1.35; Ta 0.00 0.00 -3.05"}, "saddle of the hop": {"energy_over_the_lowest_site_eV": 1.5, "place": "a bridge", "nearest_neighbours_A": "2 Ta at 2.36", "height_over_the_clean_slab's_outermost_atom_A": 1.07, "most_displaced_atom_of_the_slab": "Ta, by 0.57 Å", "adatom's_Bader_charge_e": -0.84, "adatom's_Hirshfeld_moment_muB": 0.46, "cell's_moment_muB": 0.62, "change_in_the_work_function_eV": 0.11, "adatom's_rough_share_of_the_motion_along_the_path": 0.8, "atoms_around_the_adatom_A": "W 0.00 0.00 0.00; Ta 0.00 -2.19 -0.89; Ta 0.00 2.19 -0.89; Ta 1.55 0.00 -2.38; Ta -1.56 0.00 -2.38; Ta 3.18 1.67 -1.03; Ta 3.18 -1.67 -1.03; Ta -3.18 1.67 -1.03; Ta -3.18 -1.67 -1.03"}, "saddle of the exchange": {"energy_over_the_lowest_site_eV": 2.092, "nearest_neighbours_A": "1 Ta at 2.46, 2 Ta at 2.64, 1 Ta at 2.68", "height_over_the_clean_slab's_outermost_atom_A": 0.58, "most_displaced_atom_of_the_slab": "Ta, by 1.48 Å, with its neighbours 1 Ta at 2.62, 1 W at 2.68, 2 Ta at 2.72 Å", "adatom's_Bader_charge_e": -0.91, "adatom's_Hirshfeld_moment_muB": 0.0, "change_in_the_work_function_eV": 0.14, "adatom's_rough_share_of_the_motion_along_the_path": 0.55, "atoms_around_the_adatom_A": "W 0.00 0.00 0.00; Ta 0.70 0.70 -2.25; Ta 2.43 -0.90 -0.47; Ta -0.91 2.44 -0.47; Ta -1.90 -1.89 0.16; Ta 2.15 2.15 -0.51; Ta 0.49 -2.47 -1.83; Ta -2.48 0.50 -1.83; Ta -1.00 -1.00 -3.73"}, "end of the exchange": {"nearest_neighbours_A": "1 Ta at 2.55, 1 Ta at 2.67, 2 Ta at 2.73, 1 Ta at 2.78", "height_over_the_clean_slab's_outermost_atom_A": -0.01, "most_displaced_atom_of_the_slab": "Ta, by 2.65 Å, with its neighbours 1 W at 2.55, 2 Ta at 2.65, 1 Ta at 2.70, 1 Ta at 3.04 Å", "place": "in the place of the atom that it pushed out", "adatom's_Bader_charge_e": -0.67, "adatom's_Hirshfeld_moment_muB": 0.0, "change_in_the_work_function_eV": -0.16, "atoms_around_the_adatom_A": "W 0.00 0.00 0.00; Ta -1.46 -1.46 1.50; Ta -1.54 -1.54 -1.54; Ta -1.54 1.73 -1.44; Ta 1.73 -1.54 -1.44; Ta 1.71 1.71 -1.38; Ta 0.11 0.11 -3.12; Ta -3.14 0.06 0.12; Ta 0.06 -3.14 0.12; Ta 0.05 3.41 0.03; Ta 3.41 0.05 0.02"}}, "clean_surface": {"work_function_eV": {"r²SCAN+rVV10": 3.9, "PBEsol": 3.87, "RPBE": 3.62}, "top_layer's_d_band_centre_from_the_Fermi_level_eV": {"r²SCAN+rVV10": {"Ta": 0.92}}}, "free_atom": {"moment_muB": {"r²SCAN+rVV10": 6.0, "PBEsol": 6.0, "RPBE": 6.0}, "note": "Each is that method's lowest state, while the real atom has 4 unpaired electrons (by ASE's table)."}, "run_times": ["r²SCAN+rVV10 relaxation of a bulk metal in the DFT code (1 atoms): 12 s on 8 vCPUs (AMD EPYC).", "r²SCAN+rVV10 relaxation of a clean slab (96 atoms): 1,426 s on 16 vCPUs (AMD EPYC).", "search for sites and paths on the learned potential PET-MAD-S v1.6.0 (97 atoms): 215 s on 8 vCPUs (AMD EPYC).", "r²SCAN+rVV10 single points that steer the search in the DFT code (97 atoms): 1,197 s on 16 vCPUs (AMD EPYC 9755).", "r²SCAN+rVV10 single points that steer the search in the DFT code, 3 runs (97 atoms): 28 to 53 s each on one H100.", "search for sites and paths on the learned potential PET-OMat-S v1.0.0, corrected to the DFT points so far, 5 runs (97 atoms): 124 to 326 s each on 8 vCPUs (AMD EPYC).", "r²SCAN+rVV10 points that settle a minimum, and its search for lower states, in the DFT code, 2 runs (97 atoms): 85 to 88 s each on one H100.", "r²SCAN+rVV10 points that settle a saddle, and its search for lower states, in the DFT code, 3 runs (97 atoms): 116 to 151 s each on one H100.", "r²SCAN+rVV10 single point of a clean slab, with the search for lower states, in the DFT code (96 atoms): 3,203 s on 16 vCPUs (AMD EPYC).", "r²SCAN+rVV10 states of a free atom in the DFT code (1 atoms): 31 s on 8 vCPUs (AMD EPYC).", "r²SCAN+rVV10 single points for the adatom's vibrations in the DFT code, 2 runs (97 atoms): 33 to 121 s each on one H100.", "PBEsol relaxation of a bulk metal in the DFT code (1 atoms): 8 s on 8 vCPUs (AMD EPYC).", "PBEsol relaxation of a clean slab, 2 runs (96 atoms): 50 to 502 s each on 16 vCPUs (AMD EPYC).", "PBEsol single point of a clean slab, with the search for lower states, in the DFT code (96 atoms): 601 s on 16 vCPUs (AMD EPYC).", "PBEsol states of a free atom in the DFT code (1 atoms): 13 s on 8 vCPUs (AMD EPYC).", "PBEsol points that settle a minimum, and its search for lower states, in the DFT code (97 atoms): 58 s on one H100.", "PBEsol points that settle a saddle, and its search for lower states, in the DFT code, 2 runs (97 atoms): 74 to 99 s each on one H100.", "RPBE relaxation of a bulk metal in the DFT code (1 atoms): 9 s on 8 vCPUs (AMD EPYC).", "RPBE relaxation of a clean slab, 2 runs (96 atoms): 108 to 612 s each on 16 vCPUs (AMD EPYC, Intel Xeon).", "RPBE single point of a clean slab, with the search for lower states, in the DFT code (96 atoms): 774 s on 16 vCPUs (Intel Xeon).", "RPBE states of a free atom in the DFT code (1 atoms): 13 s on 8 vCPUs (AMD EPYC).", "RPBE points that settle a minimum, and its search for lower states, in the DFT code (97 atoms): 47 s on one H100.", "RPBE points that settle a saddle, and its search for lower states, in the DFT code, 2 runs (97 atoms): 90 to 101 s each on one H100."]}